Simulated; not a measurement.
{"formula": "SrIn2O4", "space_group": "Pnma", "property": "the band gap in LAK, TASK, mTASK or HLE17, semilocal stand-ins for a hybrid", "method": {"name": "a meta-GGA made for gaps, starting from the crystal as relaxed in r²SCAN", "program": "VASP 6.6.1", "settings": {"functional": "mTASK"}, "run_in": "mTASK", "in_general": "Each meta-GGA is self-consistent on the ground state's structure and magnetic order, without spin–orbit coupling. Against measured gaps, our mean signed errors for s–p semiconductors and for insulators over 4.5 eV were: TASK +0.1 and −0.5 eV, mTASK +0.4 and +0.5, LAK −0.2 and −2.4, HLE17 −0.3 and −1.7, and r²SCAN −0.6 and −2.5. All were low for oxides with empty d shells, and TASK averaged −0.7 in oxides and fluorides. VASP gives the levels, and our own scripts find the band edges. Any check in GPAW calls Libxc through a wrapper of our own for LAK and HLE17, and makes some of its PAW files afresh."}, "values": {"band_gap_in_mTASK_in_eV": 3.75, "excess_of_the_least_direct_gap_over_the_band_gap_in_mTASK_in_eV": 0.06}, "structure": {"cell": {"a": 9.85, "b": 3.276, "c": 11.531}, "sites": [["Sr", "4c", 0.2442, 0.25, 0.1526], ["In", "4c", 0.0695, 0.25, 0.3887], ["In", "4c", 0.0812, 0.25, 0.8939], ["O", "4c", 0.0805, 0.25, 0.5745], ["O", "4c", 0.2933, 0.25, 0.8334], ["O", "4c", 0.3792, 0.25, 0.5211], ["O", "4c", 0.4773, 0.25, 0.2828]], "relaxed_in": "r²SCAN", "starting_structure": "a measured one from the Crystallography Open Database"}, "notes_on_the_results": {"notes": ["Band gap in mTASK, by VASP, on the structure that r²SCAN gave: 3.75 eV, indirect, from a point near k = (0.06, 0.21, 0.46) to Γ. The least direct gap is 3.81 eV, at Γ. Here k is in the reciprocal axes of the conventional cell.", "Band gap in r²SCAN itself, by our DFT code in the ground state: 2.59 eV, indirect, from a point near k = (0, 0.19, 0.41) to Γ."]}, "run_times": {"this_calculation": ["VASP, mTASK ground state and band-edge search (28 atoms, 24 k-points): 66 min on 16 vCPUs (AMD EPYC)."]}}